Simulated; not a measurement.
{"formula": "BaVF5", "space_group": "P2_12_12_1", "property": "altermagnetism and spin splitting", "method": {"name": "r²SCAN+U (U = 1 eV on V)", "program": "dft", "known_error": "Its classing of a given order agreed with a second analysis for all 137 antiferromagnets in our tests, and r²SCAN overstated the largest splitting by 40% in the one metal that we set against photoemission (Yang et al., arXiv:2405.12575)."}, "notes": ["These values belong to the calculated collinear order, which may well not be the real one, and another order would have others.", "In the calculated order, spins are opposed in all of the V–V pairs at 3.70 Å and in none at 5.07 Å. The real crystal's pattern can be another.", "A mean splitting is over a k-mesh with points where symmetry allows no splitting, which in our tests made it typically 5% too low, and can hide most of a small one.", "The remaining notes are on the crystal's structure and ground state.", "In our tests on five chlorides and bromides, the gap in r²SCAN with a U was up to 1.5 eV too narrow. We have tested no fluoride, whose gap may be several eV too narrow.", "r²SCAN+U can choose the wrong magnetic order, or give one to a crystal that really has none."], "caution": "Some of these results are doubtful; see the notes after them.", "values": {"is_altermagnet": true, "largest_spin_moment_within_a_sphere_μB": 1.5, "wave_type": "d", "mean_splitting_in_the_top_1_eV_of_filled_states_eV": 0.002, "mean_splitting_in_the_bottom_1_eV_of_empty_states_eV": 0.001, "largest_splitting_in_those_filled_states_eV": 0.007, "is_clearly_below_other_sorts_of_order": false, "best_other_order_less_best_altermagnet_meV_per_magnetic_atom": 0.1}, "structure": {"cell": {"a": 5.07, "b": 5.622, "c": 14.093}, "sites": [["Ba", "4a", 0.2168, 0.1575, 0.1583], ["V", "4a", 0.198, 0.1459, 0.4141], ["F", "4a", -0.0076, 0.8701, 0.0046], ["F", "4a", 0.048, 0.8916, 0.4839], ["F", "4a", 0.0995, 0.6499, 0.1754], ["F", "4a", 0.1464, 0.0742, 0.8289], ["F", "4a", 0.1737, 0.5935, 0.8414]], "relaxed_in": "r²SCAN+U (U = 1 eV on V)", "starting_structure": "a guess, made by putting other elements into another crystal's structure, and relaxing or resizing it with learned potentials"}, "ground_state": {"method": "r²SCAN+U", "program": "dft", "energy_above_hull_meV_per_atom": 0, "magnetic_order": "antiferromagnetic"}, "notes_on_the_results": {"notes": ["It is an altermagnet, of d-wave type. No translation or inversion takes one spin's atoms to the other's, but a twofold screw rotation does. So the two spins' bands are split, with a sign that changes across two surfaces through Γ. Of the orders that were searched, the best that isn't an altermagnet lies within 0.5 meV per V of it, which is too close to rank. That compares the best order of each sort on the structure and k-points of the search's rougher runs, and so leaves out what each gains by relaxing. An order that alternates from cell to cell is no altermagnet. For each of the 7 distinct ways to double the cell, the one that is most like this order was also run, with no atom moved from this order's own relaxed structure. The lowest of those, which alternates across the (001) planes, lies within 0.5 meV per V of it, which is too close to rank. The energy that is given for the best other order counts the lowest of the doubled cells too.", "The splittings leave out spin–orbit coupling, and are between each band and the same band of the other spin at its k-point. The largest splitting found in the top 1 eV of the filled states is 0.007 eV, between −0.15 and −0.14 eV from the valence top, at a point near k = (0.25, 0.25, 0). Bands are paired in order of energy, which understates a splitting where they cross. Here k is in the reciprocal axes of the conventional cell."]}, "run_times": {"this_property": ["r²SCAN+U single point, 8 runs (spin-polarised): from 35 s (28 atoms, 64 k-points) to 3.6 min (56 atoms, 32 k-points) on 16 vCPUs, summing to 10 min."]}}